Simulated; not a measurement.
{"formula": "SnS2", "space_group": "R-3m", "property": "Seebeck coefficient against doping and temperature", "of": {"carriers": "holes"}, "method": {"name": "Boltzmann equation at a constant relaxation time, on r²SCAN's bands with spin–orbit coupling and without rVV10", "program": "The DFT code and BoltzTraP2 26.3.1", "known_error": "In our only tests with gaps over 1 eV in r²SCAN, on three oxides and TiCoSb, whose gaps reach 2.2 eV, it fell short of all 14 measured coefficients, typically by a third. Our checks add no k-points between the lines that a note describes, so a value can occasionally be off by several times what they show, above all where many bands cross near an edge, as in a supercell."}, "notes": ["Each mass is that of one parabolic band with as many holes and the same conductivity or Seebeck coefficient.", "The values without an axis are for grains of all orientations side by side.", "While one sign of carrier conducts, the coefficient depends on how the relaxation time changes with energy, and not on its length. The second set of values has scattering in proportion to the density of states, which in doped crystals missed measurements by more, nearly always falling short, and sometimes had the wrong sign.", "Doping only moves the Fermi level in the static crystal's bands, which is crude at 10²¹ per cm³. Phonon drag and polarons are left out, and whether the crystal can be so doped or so heated isn't calculated.", "The remaining notes are on the crystal's structure and ground state.", "The gap in r²SCAN+rVV10 is typically 20 to 30% too narrow, by our tests."], "caution": "Some of these results are doubtful; see the notes after them.", "structure": {"cell": {"a": 3.661, "c": 53.699}, "sites": [["Sn", "3a", 0, 0, 0], ["Sn", "6c", 0, 0, 0.4445], ["S", "6c", 0, 0, 0.1385], ["S", "6c", 0, 0, 0.2494], ["S", "6c", 0, 0, 0.3606]], "relaxed_in": "r²SCAN+rVV10", "starting_structure": "a calculated one from the Materials Cloud three-dimensional crystals database, as copied in the data set Massive Atomic Diversity"}, "values": {"net_doping_per_cm3": [1e+18, 1e+19, 1e+20, 1e+21], "seebeck_coefficient_microvolt_per_K": {"300 K": [684, 486, 288, 101], "600 K": [769, 571, 373, 188], "900 K": [831, 634, 436, 246]}, "seebeck_coefficient_with_scattering_by_density_of_states_microvolt_per_K": {"300 K": [669, 470, 271, 70], "600 K": [724, 525, 327, 132], "900 K": [767, 575, 377, 184]}, "seebeck_coefficient_by_axis_microvolt_per_K": {"a": {"300 K": [734, 535, 338, 160], "600 K": [837, 639, 441, 248], "900 K": [882, 686, 488, 291]}, "c": {"300 K": [671, 473, 274, 76], "600 K": [732, 534, 336, 143], "900 K": [786, 588, 390, 199]}}, "conductivity_over_relaxation_time_1e18_per_ohm_m_s": {"300 K": [0.021, 0.21, 2.0, 18], "600 K": [0.016, 0.16, 1.6, 15], "900 K": [0.014, 0.14, 1.4, 13]}, "conductivity_over_relaxation_time_by_axis_1e18_per_ohm_m_s": {"a": {"300 K": [0.0065, 0.065, 0.66, 7.7], "600 K": [0.0086, 0.086, 0.87, 9.4], "900 K": [0.0097, 0.097, 0.97, 10]}, "c": {"300 K": [0.049, 0.49, 4.8, 37], "600 K": [0.032, 0.32, 3.1, 26], "900 K": [0.022, 0.22, 2.2, 19]}}, "undoped_seebeck_coefficient_microvolt_per_K": {"900 K": -566}, "undoped_seebeck_coefficient_with_scattering_by_density_of_states_microvolt_per_K": {"900 K": -915}, "undoped_seebeck_coefficient_by_axis_microvolt_per_K": {"a": {"900 K": -785}, "c": {"900 K": 501}}, "undoped_conductivity_over_relaxation_time_1e18_per_ohm_m_s": {"900 K": 0.00079}, "undoped_conductivity_over_relaxation_time_by_axis_1e18_per_ohm_m_s": {"a": {"900 K": 0.00099}, "c": {"900 K": 0.0004}}, "undoped_carriers_of_each_sign_per_cm3": {"900 K": 1.3e+16}, "fermi_level_below_the_valence_band_top_eV": {"300 K": [-0.16, -0.1, -0.03, 0.05], "600 K": [-0.36, -0.24, -0.12, 0.02], "900 K": [-0.58, -0.4, -0.22, -0.03]}, "conductivity_mass_in_electron_masses": {"300 K": [1.4, 1.4, 1.4, 1.6], "600 K": [1.7, 1.7, 1.7, 1.9], "900 K": [2.0, 2.0, 2.1, 2.2]}, "seebeck_mass_in_electron_masses": {"300 K": [4.4, 4.4, 4.3, 3.6], "600 K": [4.2, 4.2, 4.2, 4.3], "900 K": [4.6, 4.6, 4.6, 4.7]}, "highest_power_factor_over_relaxation_time_1e10_W_per_m_K2_s": {"300 K": 23, "600 K": 52, "900 K": 79}, "doping_at_that_power_factor_per_cm3": {"300 K": 4e+20, "600 K": 1e+21, "900 K": 1e+21}, "seebeck_coefficient_at_that_power_factor_microvolt_per_K": {"300 K": 177, "600 K": 188, "900 K": 246}, "gap_of_these_bands_eV": 1.71}, "ground_state": {"method": "r²SCAN+rVV10", "program": "dft", "energy_above_hull_meV_per_atom": 0, "magnetic_order": "none"}, "notes_on_the_results": {"notes": ["The bands have a gap of 1.71 eV, against a gap of 1.70 eV without spin–orbit coupling.", "The sums count the calculated bands' states within 1.2 eV of the band edges, with BoltzTraP2's limit on the Fermi function's argument (fd._FD_XMAX) set to 60. For the second set, our script finds the mean squared velocity at each energy in bins of 0.005 meV, on up to eight randomly shifted k-meshes.", "BoltzTraP2 interpolated the bands from 1,002 k-points that symmetry leaves distinct, and misses further points near the edges by about 1 meV. The crystal's lattice planes lie up to 17.9 Å apart, so each k-point near a band edge was put on a line of 16 across the zone, at right angles to those planes. As a check, the sums were repeated with lines of half as many, and with a Fourier series that is smoother from one line to the next, each time with other random shifts. That changes the given tables of Seebeck coefficients and conductivities by 5% or less, with a coefficient's size taken as at least 86 μV/K and at most 500.", "The undoped values hang on the gap, and the coefficient above all on the assumption that electrons and holes have the same relaxation time. At 900 K they hold only for a perfect crystal, since a real one's defects can outnumber so few carriers. At 300 and 600 K so few carriers cross the gap that they aren't given.", "The highest power factor is sought among the dopings of 10¹⁷ to 10²¹ per cm³ that give the coefficient the carriers' own sign, and leave the Fermi level within 0.5 eV of the gap. At 600 and 900 K it is still rising at one of those limits."]}, "run_times": {"this_property": ["r²SCAN single point, 2 runs (9 atoms): 4 s (49 k-points) and 8 s (200 k-points) on 4 vCPUs (AMD EPYC).", "r²SCAN single point with band energies, 2 runs (9 atoms, 49 k-points): 6 s (bands at 28 k-points) and 8 s (bands at 39 k-points) on 4 vCPUs (AMD EPYC).", "r²SCAN+SOC single point with band energies, 6 runs (9 atoms, 49 k-points): from 8 s (bands at 28 k-points) to 92 s (bands at 239 k-points) on 16 vCPUs, summing to 4.8 min.", "BoltzTraP2, band interpolation and Boltzmann transport, 3 runs (9 atoms, 17 bands): from 40 s (506 irreducible k-points) to 1.7 min (1,002 irreducible k-points) on 4 vCPUs (AMD EPYC), summing to 3.4 min.", "Together these used 93 vCPU-minutes."]}}